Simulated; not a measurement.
{"formula": "V2Cr13", "space_group": "P-1", "property": "Bader charges", "method": {"name": "r²SCAN, with Bader's analysis of the density", "program": "our DFT code", "known_error": "In our tests on over 100 crystals, our DFT code's and VASP's mean charges of an element differed by 0.01 e in the median, and by about 0.3 e at most, in perchlorates, where our DFT code's match a calculation with all the electrons."}, "notes": ["Sites are numbered by element in the order of the structure's list, and are given only where an element's atoms differ by 0.05 e or more.", "A Bader charge is not an oxidation state: in a salt it's usually smaller, and in an alloy it also counts how the atoms share the space.", "Our own script averages the atoms' charges, and gives any maximum of the density on a bond between two like atoms of a non-metal or metalloid to those atoms.", "Electrons between the atoms, as in an electride, count as an atom's unless the density has a maximum there.", "The remaining notes are on the crystal's structure and ground state.", "r²SCAN puts the magnetic metals Cr, Fe and Co too low in energy beside many of their compounds, so one that has been made can seem unstable, most of all where that element is among its competing phases.", "r²SCAN can give a metal moments that are too large, or that the real one lacks, and can choose the wrong order."], "values": {"mean_charges_e": {"V": 0.46, "Cr": -0.07}, "charges_of_unlike_sites_e": {"Cr1": -0.03, "Cr2": -0.09, "Cr3": -0.1, "Cr4": -0.02, "Cr5": -0.11, "Cr6": -0.08, "Cr7": -0.05}, "mean_basin_volumes_Å3": {"V": 11.6, "Cr": 13.1}}, "structure": {"cell": {"a": 4.901, "b": 6.604, "c": 6.619, "alpha": 66.63, "beta": 82.38, "gamma": 82.14}, "sites": [["V", "2i", 0.1321, 0.8014, 0.4674], ["Cr", "1a", 0, 0, 0], ["Cr", "2i", 0.0656, 0.3991, 0.7337], ["Cr", "2i", 0.2026, 0.2008, 0.1985], ["Cr", "2i", 0.2658, 0.5992, 0.935], ["Cr", "2i", 0.3318, -0.0004, 0.667], ["Cr", "2i", 0.4016, 0.4, 0.3999], ["Cr", "2i", 0.4684, 0.8, 0.1329]], "relaxed_in": "r²SCAN", "starting_structure": "a calculated one from the Open Quantum Materials Database"}, "ground_state": {"method": "r²SCAN", "program": "our DFT code", "energy_above_hull_meV_per_atom": 14, "magnetic_order": "antiferromagnetic"}, "run_times": {"this_property": ["Our DFT code, r²SCAN single point with Bader charges (30 atoms, 256 k-points, spin-polarised): 10 min on 16 vCPUs (AMD EPYC)."]}}